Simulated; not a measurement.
{"formula": "ZnTe", "space_group": "F-43m", "property": "a dopant's or impurity's charge states, levels and formation energy", "of": {"defect": "W on Zn's site"}, "series": ["Guests on Zn's site in ZnTe (F-43m)", "W on Zn's site in different crystals"], "results": {"r²SCAN+rVV10": {"method": {"name": "r²SCAN+rVV10 supercell at one k-point, searched from several starting structures in PBEsol, corrected for its size, and set against HSE06's band edges, with the energies of the states that are stable or nearly so from a larger supercell of 128 atoms", "program": "VASP 6.6.1 for the supercells and the alignment of the band edges, and our DFT code for the host's permittivities, gap in HSE06 and competing phases, with our own scripts for the search, the relaxations and the size correction", "known_error": "As it's run here, against 33 measured levels of 4d and 5d metals on a site (21 in Si or Ge), this method was 0.18 eV off on average, or 14% of the gap (35% at worst), and mostly too high, where guessing mid-gap is 26% off. Any that it didn't find in the gap (5) count as at its edge. That passed our mark. The tests of the method as it's run here weren't blind: the calculation, and our rules for which values count, were refined after results on those cases had been seen, though nothing was fitted to them. Formation energies were checked only for 8 interstitial 3d metals in Si, and were 0.43 eV (16%) from measured ones on average, and mostly too low.", "formation_energies": "They are VASP's, all lowered by 0.03 eV, which is our DFT code's difference from it on single points at a charge of +1, each with its own elements. That is because VASP's PAW files here are lighter."}, "values": {"host_band_gap_in_HSE06_eV": 2.32, "stable_charges": [2, 1, 0, -1], "transition_levels": [{"charges": "+2/+1", "above_valence_band_eV": 0.63, "below_conduction_band_eV": 1.69}, {"charges": "+1/0", "above_valence_band_eV": 1.24, "below_conduction_band_eV": 1.09}, {"charges": "0/-1", "above_valence_band_eV": 1.83, "below_conduction_band_eV": 0.5}], "formation_energy_with_fermi_level_at_valence_band_top_eV": {"+3": 2.55, "+2": 2.0, "+1": 2.63, "0": 3.87, "-1": 5.69, "-2": 8.06}, "formation_energy_with_fermi_level_in_mid_gap_eV": 3.79, "growth_for_these_energies": {"favours_the_defect": "most", "chemical_potentials_from_elements_at_0_K_eV": {"W": 0.0, "Zn": -0.9}, "in_equilibrium_with": ["elemental W", "solid WTe₂ from the Materials Project"]}, "unpaired_electrons": {"+2": 2, "+1": null, "0": null, "-1": null}, "capture_of_a_carrier": {"charge_before": 0, "captures": "hole", "zero_phonon_line_eV": 1.24, "relaxation_energy_eV": 0.21, "mean_phonon_energy_meV": 18, "huang_rhys_factor": 12.1, "classical_barrier_to_nonradiative_capture_eV": 1.23, "emission_peak_if_radiative_eV": 1.02, "emission_width_at_300_K_eV": 0.25}}, "bader_charges": {"method": "Bader's partition of r²SCAN+rVV10's density in our DFT code, on VASP's structures and spins, in units of e. They are usually much smaller than formal charges.", "by_the_cell's_charge": {"+2": {"guest": 0.94, "atom_that_it_replaces": 0.6, "nearest_neighbours": [{"element": "Te", "count": 4, "mean_charge": -0.52, "in_the_perfect_crystal": -0.6}]}, "+1": {"guest": 0.83, "atom_that_it_replaces": 0.6, "nearest_neighbours": [{"element": "Te", "count": 4, "mean_charge": -0.56, "in_the_perfect_crystal": -0.6}]}, "0": {"guest": 0.66, "atom_that_it_replaces": 0.6, "nearest_neighbours": [{"element": "Te", "count": 4, "mean_charge": -0.6, "in_the_perfect_crystal": -0.6}]}, "−1": {"guest": 0.44, "atom_that_it_replaces": 0.6, "nearest_neighbours": [{"element": "Te", "count": 4, "mean_charge": -0.63, "in_the_perfect_crystal": -0.6}]}}}, "second_code": {"method": "Our DFT code repeated the stable states in r²SCAN+rVV10 as single points on VASP's structures and spins, with its own PAW files and its own energies of the elements. It then searched each for a lower electronic state, with the spin free and the atoms held. The structures, the band edges, any change in a larger supercell and any hydrogen-like estimate are taken from the first calculation, so those aren't checked.", "levels_above_valence_band": {"(+2/+1)": {"VASP_eV": 0.63, "dft_eV": 0.64, "difference_as_percent_of_the_gap": 0.3}, "(+1/0)": {"VASP_eV": 1.24, "dft_eV": 1.24, "difference_as_percent_of_the_gap": 0.1}, "(0/−1)": {"VASP_eV": 1.83, "dft_eV": 1.84, "difference_as_percent_of_the_gap": 0.6}}, "formation_energy_from_the_elements_in_mid_gap": {"VASP_eV": 4.72, "dft_eV": 4.69, "difference_as_percent": -0.7}, "search_by_charge": {"+2": "It found no state more than 0.05 eV lower.", "+1": "It found no state more than 0.05 eV lower.", "0": "It found no state more than 0.05 eV lower.", "−1": "It found no state more than 0.05 eV lower."}}}, "HSE06": {"method": {"name": "HSE06 supercell at one k-point, with the atoms relaxed from where r²SCAN+rVV10 left them after a search in PBEsol, and corrected for its size, with r²SCAN+rVV10's changes of energy in a larger supercell of 128 atoms", "program": "Our DFT code, after the semilocal runs in VASP 6.6.1, with our own scripts for the search, the relaxations and the size correction", "known_error": "As it's run here, against 33 measured levels of 4d and 5d metals on a site (21 in Si or Ge), this method was 0.12 eV off on average, or 10% of the gap (32% at worst), and mostly too high, where guessing mid-gap is 26% off. Any that it didn't find in the gap (6) count as at its edge. That passed our mark. The tests of the method as it's run here weren't blind: the calculation, and our rules for which values count, were refined after results on those cases had been seen, though nothing was fitted to them."}, "values": {"host_band_gap_eV": 2.32, "stable_charges": [2, 1, 0, -1], "transition_levels": [{"charges": "+2/+1", "above_valence_band_eV": 0.49, "below_conduction_band_eV": 1.84}, {"charges": "+1/0", "above_valence_band_eV": 1.15, "below_conduction_band_eV": 1.17}, {"charges": "0/-1", "above_valence_band_eV": 1.83, "below_conduction_band_eV": 0.49}], "capture_of_a_carrier": {"charge_before": 1, "captures": "electron", "zero_phonon_line_eV": 1.17, "relaxation_energy_eV": 0.2, "mean_phonon_energy_meV": 18, "huang_rhys_factor": 11.3, "classical_barrier_to_nonradiative_capture_eV": 1.15, "emission_peak_if_radiative_eV": 0.97, "emission_width_at_300_K_eV": 0.25}}}, "DD-RSH-CAM": {"method": {"name": "DD-RSH-CAM supercell at one k-point, with the atoms relaxed from where r²SCAN+rVV10 left them after a search in PBEsol, and corrected for its size, with r²SCAN+rVV10's changes of energy in a larger supercell of 128 atoms", "program": "Our DFT code, after the semilocal runs in VASP 6.6.1, with our own scripts for the search, the relaxations and the size correction", "known_error": "As it's run here, against 31 measured levels of 4d and 5d metals on a site (21 in Si or Ge), this method was 0.17 eV off on average, or 13% of the gap (32% at worst), and mostly too high, where guessing mid-gap is 25% off. Any that it didn't find in the gap (6) count as at its edge. That passed our mark. It gave no value for 2 more. The tests of the method as it's run here weren't blind: the calculation, and our rules for which values count, were refined after results on those cases had been seen, though nothing was fitted to them."}, "values": {"host_band_gap_eV": 2.81, "stable_charges": [2, 1, 0, -1], "transition_levels": [{"charges": "+2/+1", "above_valence_band_eV": 0.6, "below_conduction_band_eV": 2.21}, {"charges": "+1/0", "above_valence_band_eV": 1.31, "below_conduction_band_eV": 1.5}, {"charges": "0/-1", "above_valence_band_eV": 2.01, "below_conduction_band_eV": 0.8}]}}}, "formation_energy_from_the_elements_in_mid_gap": {"about": "The guest comes from its element at 0 K, and any atom that it replaces returns to its own, so no compound limits their chemical potentials. The Fermi level is in the middle of HSE06's gap, and each method has its own lowest charge there. The elements have r²SCAN's structures and magnetic orders in each method, but for weak moments and moves worth under 0.05 eV, and any change that r²SCAN found in a larger supercell is added in each. Unless it's noted otherwise, the r²SCAN and rev-vdW-DF2 values are VASP's, shifted by our DFT code's difference from it on single points in r²SCAN. The HSE06 value comes from the same code and supercells as its levels, with no dispersion forces. The rev-vdW-DF2 value comes from single points in VASP on r²SCAN's structures and spins, at each charge within 0.5 eV of the lowest in r²SCAN. HSE06's and rev-vdW-DF2's formation energies haven't been checked against measurements. The charge in mid-gap is +1 in r²SCAN+rVV10, 0 in HSE06, +1 in rev-vdW-DF2. HSE06's value rests on elemental W, and a hybrid is poorly suited to a metal with partly filled d bands.", "r²SCAN+rVV10": {"program": "VASP, shifted towards our DFT code", "charge": 1, "energy_eV": 4.69}, "HSE06": {"program": "our DFT code", "charge": 0, "energy_eV": 4.75, "by_charge_with_fermi_level_at_valence_band_top_eV": {"+2": 3.11, "+1": 3.6, "0": 4.75, "−1": 6.58}}, "rev-vdW-DF2": {"program": "VASP, shifted towards our DFT code", "charge": 1, "energy_eV": 4.87}, "agreement": {"on_the_sign": "they agree", "spread_eV": 0.18, "spread_as_percent_of_the_mean_size": 4}}, "explaining_quantities": {"about": "These are for the first supercell, and the charges that came out stable, except those whose energy is only an estimate. Each functional relaxes from the last one's structure, and stops once it's predicted to gain under 8 meV more (16 in r²SCAN, after its first step), so distances may be a few hundredths of an Å off its own minimum, or still the last one's. One k-point can split bonds that should be equal, by as much as 6% for a soft centre in a narrow gap, and so a splitting of that size doesn't show a real distortion. A guest's move off its site may be false too. Orbitals are Kohn–Sham ones at the supercell's one k-point, which misses the band edges, and count from that functional's own valence-band top with no correction for the cell's charge, so they aren't transition levels. The nearest atoms needn't all be bonded.", "host_band_edges_on_r²SCAN+rVV10's_structure_with_the_mean_potentials_aligned": {"r²SCAN+rVV10": {"valence_band_top_eV": 0.0, "conduction_band_bottom_eV": 1.84}, "HSE06": {"valence_band_top_eV": -0.28, "conduction_band_bottom_eV": 2.05}}, "host_static_permittivity_in_r²SCAN_principal_values": [10.3, 10.3, 10.3], "r²SCAN+rVV10": {"moments_and_shares": "within VASP's atomic spheres", "nearest_atoms_of_the_replaced_atom_Å": {"Te": [2.63, 2.63, 2.64, 2.64]}, "by_charge": {"+2": {"nearest_atoms_Å": {"Te": [2.64, 2.65, 2.65, 2.65]}, "guest_off_its_site_Å": 0.07, "largest_move_of_a_host_atom_Å": 0.12, "the_cell's_moment_μB": 2, "moment_on_the_guest_μB": 1.67, "highest_filled_orbital": {"eV": -0.22, "percent_on_the_guest": 9}, "lowest_empty_orbital": {"eV": 0.86, "percent_on_the_guest": 64}}, "+1": {"is_settled": false, "nearest_atoms_Å": {"Te": [2.66, 2.67, 2.67, 2.67]}, "guest_off_its_site_Å": 0.09, "largest_move_of_a_host_atom_Å": 0.14, "the_cell's_moment_μB": 3, "moment_on_the_guest_μB": 2.31, "highest_filled_orbital": {"eV": 0.47, "percent_on_the_guest": 63}, "lowest_empty_orbital": {"eV": 1.18, "percent_on_the_guest": 63}}, "0": {"is_settled": false, "nearest_atoms_Å": {"Te": [2.68, 2.68, 2.71, 2.71]}, "guest_off_its_site_Å": 0.02, "largest_move_of_a_host_atom_Å": 0.09, "the_cell's_moment_μB": 4, "moment_on_the_guest_μB": 2.88, "highest_filled_orbital": {"eV": 1.08, "percent_on_the_guest": 65}, "lowest_empty_orbital": {"eV": 1.53, "percent_on_the_guest": 64}}, "-1": {"is_settled": false, "nearest_atoms_Å": {"Te": [2.69, 2.7, 2.71, 2.71]}, "guest_off_its_site_Å": 0.05, "largest_move_of_a_host_atom_Å": 0.09, "the_cell's_moment_μB": 5, "moment_on_the_guest_μB": 3.3, "highest_filled_orbital": {"eV": 1.51, "percent_on_the_guest": 64}, "lowest_empty_orbital": {"eV": 2.51, "percent_on_the_guest": 43}}}}, "HSE06": {"moments_and_shares": "Hirshfeld's and Voronoi's, in our DFT code", "nearest_atoms_of_the_replaced_atom_Å": {"Te": [2.63, 2.63, 2.64, 2.64]}, "by_charge": {"+2": {"nearest_atoms_Å": {"Te": [2.63, 2.63, 2.63, 2.63]}, "guest_off_its_site_Å": 0.08, "largest_move_of_a_host_atom_Å": 0.12, "the_cell's_moment_μB": 2, "moment_on_the_guest_μB": 1.64, "highest_filled_orbital": {"eV": -0.27, "percent_on_the_guest": 2}, "lowest_empty_orbital": {"eV": 1.31, "percent_on_the_guest": 48}}, "+1": {"nearest_atoms_Å": {"Te": [2.67, 2.67, 2.68, 2.68]}, "guest_off_its_site_Å": 0.11, "largest_move_of_a_host_atom_Å": 0.16, "the_cell's_moment_μB": 3, "moment_on_the_guest_μB": 2.37, "highest_filled_orbital": {"eV": 0.36, "percent_on_the_guest": 45}, "lowest_empty_orbital": {"eV": 1.66, "percent_on_the_guest": 49}}, "0": {"nearest_atoms_Å": {"Te": [2.7, 2.7, 2.71, 2.72]}, "guest_off_its_site_Å": 0.04, "largest_move_of_a_host_atom_Å": 0.12, "the_cell's_moment_μB": 4, "moment_on_the_guest_μB": 3.03, "highest_filled_orbital": {"eV": 0.98, "percent_on_the_guest": 49}, "lowest_empty_orbital": {"eV": 2.07, "percent_on_the_guest": 52}}, "-1": {"nearest_atoms_Å": {"Te": [2.71, 2.72, 2.73, 2.73]}, "guest_off_its_site_Å": 0.06, "largest_move_of_a_host_atom_Å": 0.11, "the_cell's_moment_μB": 5, "moment_on_the_guest_μB": 3.57, "highest_filled_orbital": {"eV": 1.54, "percent_on_the_guest": 50}, "lowest_empty_orbital": {"eV": 3.11, "percent_on_the_guest": 5}}}}, "DD-RSH-CAM": {"moments_and_shares": "Hirshfeld's and Voronoi's, in our DFT code", "nearest_atoms_of_the_replaced_atom_Å": {"Te": [2.63, 2.63, 2.64, 2.64]}, "by_charge": {"+2": {"nearest_atoms_Å": {"Te": [2.63, 2.63, 2.63, 2.63]}, "guest_off_its_site_Å": 0.08, "largest_move_of_a_host_atom_Å": 0.12, "the_cell's_moment_μB": 2, "moment_on_the_guest_μB": 1.71, "highest_filled_orbital": {"eV": -0.26, "percent_on_the_guest": 2}, "lowest_empty_orbital": {"eV": 1.57, "percent_on_the_guest": 47}}, "+1": {"nearest_atoms_Å": {"Te": [2.66, 2.66, 2.66, 2.67]}, "guest_off_its_site_Å": 0.12, "largest_move_of_a_host_atom_Å": 0.16, "the_cell's_moment_μB": 3, "moment_on_the_guest_μB": 2.41, "highest_filled_orbital": {"eV": 0.33, "percent_on_the_guest": 42}, "lowest_empty_orbital": {"eV": 1.96, "percent_on_the_guest": 48}}, "0": {"nearest_atoms_Å": {"Te": [2.69, 2.69, 2.71, 2.71]}, "guest_off_its_site_Å": 0.04, "largest_move_of_a_host_atom_Å": 0.11, "the_cell's_moment_μB": 4, "moment_on_the_guest_μB": 3.07, "highest_filled_orbital": {"eV": 0.99, "percent_on_the_guest": 47}, "lowest_empty_orbital": {"eV": 2.38, "percent_on_the_guest": 50}}, "-1": {"nearest_atoms_Å": {"Te": [2.71, 2.71, 2.72, 2.72]}, "guest_off_its_site_Å": 0.06, "largest_move_of_a_host_atom_Å": 0.11, "the_cell's_moment_μB": 5, "moment_on_the_guest_μB": 3.61, "highest_filled_orbital": {"eV": 1.57, "percent_on_the_guest": 49}, "lowest_empty_orbital": {"eV": 3.49, "percent_on_the_guest": 11}}}}}, "structure": {"host": {"relaxed_in": "r²SCAN+rVV10", "relaxed_by": "our DFT code", "cell": {"a": 6.081}, "sites": [["Zn", "4a", 0, 0, 0], ["Te", "4c", 0.25, 0.25, 0.25]], "starting_structure": "a measured one from the Crystallography Open Database"}, "defect_in_r²SCAN+rVV10": {"supercell_vectors_Å": [[9.122, 0.0, -9.122], [0.0, 9.122, -9.122], [9.122, 9.122, 0.0]], "the_16_nearest_atoms_from_the_guest_by_charge_Å": {"+2": [["Te", 1.5, 1.58, 1.5], ["Te", -1.5, 1.59, -1.49], ["Te", 1.57, -1.48, -1.55], ["Te", -1.55, -1.48, 1.56], ["Zn", -0.06, -3.02, -3.09], ["Zn", -3.09, -3.02, -0.06], ["Zn", 0.08, -3.01, 3.11], ["Zn", 3.11, -3.01, 0.08], ["Zn", -3.08, 0.03, -3.08], ["Zn", 3.1, 0.03, 3.1], ["Zn", -3.09, 0.16, 3.11], ["Zn", 3.11, 0.16, -3.09], ["Zn", 0.09, 3.17, -3.08], ["Zn", -3.08, 3.17, 0.09], ["Zn", 3.1, 3.17, -0.07], ["Zn", -0.07, 3.17, 3.1]], "+1, not settled": [["Te", -1.61, 1.37, -1.61], ["Te", 1.6, 1.4, 1.61], ["Te", -1.53, -1.61, 1.49], ["Te", 1.49, -1.61, -1.53], ["Zn", 3.05, 2.96, -0.04], ["Zn", -0.04, 2.97, 3.06], ["Zn", -3.08, 2.96, 0.01], ["Zn", 0.01, 2.96, -3.08], ["Zn", 3.05, -0.06, -3.07], ["Zn", -3.07, -0.06, 3.05], ["Zn", 3.04, -3.14, 0.02], ["Zn", 0.02, -3.14, 3.04], ["Zn", -3.07, -3.14, -0.04], ["Zn", -0.04, -3.14, -3.07], ["Zn", 3.11, -0.17, 3.11], ["Zn", -3.13, -0.16, -3.13]], "0, not settled": [["Te", -1.5, -1.63, 1.52], ["Te", 1.51, -1.62, -1.51], ["Te", -1.57, 1.54, -1.58], ["Te", 1.57, 1.54, 1.58], ["Zn", -3.01, -0.02, 3.02], ["Zn", 3.03, -0.03, -3.02], ["Zn", -3.04, 3.05, 0.0], ["Zn", 3.05, 3.05, 0.0], ["Zn", 0.01, 3.05, -3.05], ["Zn", -3.04, -0.02, -3.06], ["Zn", 0.0, 3.05, 3.05], ["Zn", 3.06, -0.02, 3.05], ["Zn", -3.05, -3.08, -0.02], ["Zn", -0.01, -3.08, -3.06], ["Zn", 3.07, -3.08, 0.02], ["Zn", 0.03, -3.09, 3.07]], "-1, not settled": [["Te", -1.57, -1.52, 1.57], ["Te", 1.56, -1.53, -1.58], ["Te", 1.55, 1.59, 1.55], ["Te", -1.54, 1.59, -1.55], ["Zn", 3.04, -2.98, -0.02], ["Zn", -3.04, -2.99, 0.01], ["Zn", -0.01, -2.99, 3.04], ["Zn", -3.03, 0.08, -3.03], ["Zn", 0.02, -3.01, -3.06], ["Zn", 3.04, 0.08, 3.04], ["Zn", 3.05, 0.03, -3.04], ["Zn", -3.04, 0.04, 3.05], ["Zn", 0.02, 3.08, 3.03], ["Zn", 3.04, 3.08, 0.02], ["Zn", -3.03, 3.09, -0.02], ["Zn", -0.02, 3.08, -3.04]]}}}, "notes": {"on all the methods": ["Charges from +4 to −4 were calculated, in a supercell of 54 atoms whose images lie 12.9 Å apart. There, at one mean-value k-point, away from Γ, VASP relaxed 76 defect structures with PBEsol, and then, with r²SCAN+rVV10, the best at each charge that the defect held. A relaxation stops, often at its first step in the second functional, once it is predicted to gain under 4 meV more in the first or 8 meV in the second (16 after its first step), and that gain is counted. One that runs out of steps may have up to 50 meV left. The size correction (after Kumagai and Oba) uses a static permittivity of 10.3. Of the structures in PBEsol, 28 began from random distortions, at charges of +2, +1, 0, −1 and −2. Where PBEsol left other forms near the best there, the lowest few were relaxed in r²SCAN+rVV10 too. Last, four in PBEsol began from the best structure of a nearby charge. That stage, with its finds carried to nearby charges, lowered the first supercell's own state by 0.11 eV at −1, 0.46 eV at −2 and 0.15 eV at −3. Afterwards the best structure was relaxed again in r²SCAN+rVV10 with another net moment: 4 μB at 0, 3 μB at −1, 5 μB at −1 and 4 μB at −2. Such starting structures were picked by the spins that a hybrid or a second code had found in a first pass, by close d orbitals, or by the next charge's new spin. That gave a lower state, in the first supercell by 0.08 eV at 0 (from 0 to 4 μB) and 0.06 eV at −1 (from 1 to 5 μB).", "Only the nearest neighbours are listed, so longer bonds may be left out.", "Every value leaves out spin–orbit coupling, which in r²SCAN+rVV10 narrows the host's gap by 0.27 eV (15%). It is strong in the 5d shell of W, so any level or spin that involves that shell is less sure.", "The host was relaxed with its symmetry kept. On a coarser k-mesh that both codes took, VASP's gap with the supercell's PAW files differs from our DFT code's in HSE06 by −0.140 eV (−6.0%), and in DD-RSH-CAM by −0.109 eV (−3.9%). The conduction-band bottom is set by our DFT code's gap, so depths below it from VASP's cells would change by as much against VASP's own.", "DD-RSH-CAM's share of exact exchange comes from the electronic permittivity in r²SCAN, and wasn't made self-consistent. Fitted to the screening in the random-phase approximation on r²SCAN's bands, its inverse range is 1.19 Å⁻¹.", "The search can still miss a lower structure. In 91 settled defects of a random sample, twelve further random starting structures at each charge that they held lowered the least energy at some Fermi level by over 0.1 eV in 11, in r²SCAN's first supercell. The median of those falls was 0.4 eV (17% of the gap), and the largest 1.9 eV. Counting unstable charges too, 27 of 424 states fell by over 0.1 eV. This record's values include no such further random structures.", "At a charge of −1, −2 and −3, the stage with random starts replaced the search's earlier state, for a gain of under 0.5 eV. That earlier state didn't go on to any larger supercell or hybrid, where it could be the lower. ", "To scale any error here, 0.1 eV is 4.3% of this crystal's gap in HSE06. The tests and other runs of ours that the methods' notes cite mostly used earlier builds of the programs."], "on r²SCAN+rVV10": ["Aligned by the mean electrostatic potential, HSE06's valence-band top lies 0.28 eV below r²SCAN+rVV10's, and its conduction-band bottom 0.21 eV above r²SCAN+rVV10's, whose gap is 1.84 eV with the supercell's settings. Unless it is said below, a deep level stays put while those edges move, so its depth changes by that edge's shift.", "With r²SCAN+rVV10, VASP also relaxed the states that are stable or nearly so in a larger supercell, of 128 atoms whose images lie 17.2 Å apart, and corrected them likewise. That changed their energies by +0.02 eV at +2, +0.09 eV at +1, +0.07 eV at 0, −0.04 eV at −1 and −0.08 eV at −2. The results include those changes, while the structures and the relaxation that follows a capture are the first cell's. Any other charge takes the change of the nearest one that was repeated. Counting from the valence-band top, the first cell alone gave (+2/+1) at 0.56 eV; (+1/0) at 1.26 eV; (0/−1) at 1.93 eV. A still larger cell might move (0/−1) by up to as much again, either way.", "At a charge of +2, with two unpaired electrons and 88% of the atoms' spin on one W, it has 4 Te at 2.65 Å, where Zn had 4 Te at 2.63 Å. At a charge of +1, with three unpaired electrons and 87% of the atoms' spin on one W, it has 4 Te at 2.67 Å, where Zn had 4 Te at 2.63 Å. At a charge of 0, with four unpaired electrons and 87% of the atoms' spin on one W, it has 4 Te at 2.70 Å, where Zn had 4 Te at 2.63 Å. At a charge of −1, with five unpaired electrons and 87% of the atoms' spin on one W, it has 4 Te at 2.70 Å, where Zn had 4 Te at 2.63 Å.", "At a charge of −2 it or the atoms near it can rearrange, but the best such structure that was found misses being stable by 0.04 eV where it comes nearest: it has 3 Zn at 2.62 to 2.68 Å and 6 Te at 2.93 to 3.00 Å, where Zn had 4 Te at 2.63 Å (of which 1 Te is now 5.21 Å away), and lies 2.7 Å off the site.", "At a charge of 0 the defect can capture a hole from the valence-band top, which frees 1.24 eV. The atoms then move, by 3.2 amu^½ Å in mass-weighted distance, and give 0.21 eV to phonons, so the emission peaks at 1.02 eV. Of that relaxation, 0.06 eV is the correction for the cell's size, mostly for the ions' polarisation beyond it. The motion and its forces are only those within the cell. By the forces that set off that motion, the phonons' mean energy is 18 meV, and so the Huang–Rhys factor is 12. That makes the band 0.14 eV wide at half its height in the cold, and 0.25 eV at 300 K. The two states' parabolas cross 1.2 eV up, which is the classical barrier to capture without light. Any error in HSE06's gap passes into these energies. Stiff modes rule the phonons' mean energy, so the Huang–Rhys factor is a lower bound. This isn't the light of a transition within W's own d or f shells, which wasn't calculated. In our tests of an earlier version of this method in GaN, emission peaks were 0.15 to 0.9 eV too low, or 4 to 26% of its gap.", "Where W has a partly filled d or f shell, its levels are less sure, since r²SCAN misplaces such a shell. The spin isn't settled, since in the first supercell, with one unpaired electron the charge of +1 lies only about 0.15 eV higher than with three; and with no unpaired electrons the charge of 0 lies only about 0.08 eV higher than with four; and with one unpaired electron the charge of −1 lies only about 0.06 eV higher than with five.", "With the Fermi level at the valence-band top, the formation energy is 3.38 eV at a charge of +4, 11.57 eV at −3 and 15.71 eV at −4. By these runs those charges are never stable, and in a larger cell the defect may not keep them.", "The chemical potentials rest on energies at 0 K in r²SCAN+rVV10, by our DFT code, of the elements, the host and any competing phases, each relaxed within its symmetry and searched for lower magnetic states in small cells. Those phases were picked from lists of known and predicted crystals by earlier calculations and learned potentials' estimates, so one may have been missed. Unmeasured cells that seem to be only the host with a little of the guest weren't counted."], "on HSE06": ["Our DFT code then relaxed the perfect cell and 16 of the defect's structures in HSE06, on the same lattice but without dispersion forces. The perfect cell's atoms hardly moved. The valence-band top is the perfect cell's highest level, moved by HSE06's step from its k-point to the true top, and the gap of 2.3 eV is HSE06's by our DFT code.", "At each structure's end our DFT code searched for a lower electronic state, with the net spin free. The atoms were held in that search, so it can miss a state that is lower only once they have moved. For the states that count it found none more than 0.03 eV lower.", "With r²SCAN+rVV10, VASP also relaxed the states that are stable or nearly so in a larger supercell, of 128 atoms whose images lie 17.2 Å apart, and corrected them likewise. That changed their energies by +0.02 eV at +2, +0.09 eV at +1, +0.07 eV at 0, −0.04 eV at −1 and −0.08 eV at −2. HSE06 wasn't run in that cell, and its energies at those charges are given the same changes. A still larger cell might move a level by up to as much again, either way. Any other charge takes the change of the nearest one that was repeated.", "As the Fermi level rises through the gap, the defect's charge goes from +2 to +1, then 0, then −1. (+2/+1) lies 0.49 eV above the valence-band top and 1.84 eV below the conduction-band bottom. (+1/0) lies 1.15 eV above the valence-band top and 1.17 eV below the conduction-band bottom. (0/−1) lies 1.83 eV above the valence-band top and 0.49 eV below the conduction-band bottom.", "Counting from the valence-band top, the study from r²SCAN+rVV10's energies, in the same gap, has (+2/+1) at 0.63 eV; (+1/0) at 1.24 eV; (0/−1) at 1.83 eV.", "At a charge of +2, with two unpaired electrons and 81% of the atoms' spin on one W, it has 4 Te at 2.63 Å, where Zn had 4 Te at 2.63 Å. At a charge of +1, with three unpaired electrons and 79% of the atoms' spin on one W, it has 4 Te at 2.67 Å, where Zn had 4 Te at 2.63 Å. At a charge of 0, with four unpaired electrons and 75% of the atoms' spin on one W, it has 4 Te at 2.71 Å, where Zn had 4 Te at 2.63 Å. At a charge of −1, with five unpaired electrons and 71% of the atoms' spin on one W, it has 4 Te at 2.72 Å, where Zn had 4 Te at 2.63 Å.", "At a charge of −2 it can rearrange, but the best such structure that was found misses being stable by 0.25 eV where it comes nearest: it has 3 Zn at 2.63 to 2.68 Å and 6 Te at 2.91 to 2.97 Å, where Zn had 4 Te at 2.63 Å (of which 1 Te is now 5.17 Å away), and lies 2.7 Å off the site.", "The defect's own relaxation in HSE06 gained 0.03 eV at +4, 0.02 eV at +3, 0.01 eV at +2, 0.00 eV at +1, 0.01 eV at 0, 0.00 eV at −1, 0.01 eV at −2, 0.01 eV at −3 and 0.02 eV at −4.", "At a charge of +1 the defect can capture an electron from the conduction-band bottom, which frees 1.17 eV. The atoms then move, by 3.6 amu^½ Å in mass-weighted distance, and give 0.20 eV to phonons, so the emission peaks at 0.97 eV. Of that relaxation, 0.05 eV is the correction for the cell's size, mostly for the ions' polarisation beyond it. The motion and its forces are only those within the cell. By the forces that set off that motion, the phonons' mean energy is 18 meV, and so the Huang–Rhys factor is 11. That makes the band 0.14 eV wide at half its height in the cold, and 0.25 eV at 300 K. The two states' parabolas cross 1.1 eV up, which is the classical barrier to capture without light. Any error in HSE06's gap passes into these energies. Stiff modes rule the phonons' mean energy, so the Huang–Rhys factor is a lower bound. This isn't the light of a transition within W's own d or f shells, which wasn't calculated. This hybrid's light, as it's calculated here, wasn't checked against measurement.", "Where W has a partly filled d or f shell, its levels are less sure, since its starting structures and spins come from semilocal functionals, and a hybrid too can misplace such a shell."], "on DD-RSH-CAM": ["Our DFT code then relaxed the perfect cell and 16 of the defect's structures in DD-RSH-CAM, on the same lattice but without dispersion forces. The perfect cell's atoms hardly moved. The valence-band top is the perfect cell's highest level, moved by DD-RSH-CAM's step from its k-point to the true top, and the gap of 2.8 eV is DD-RSH-CAM's by our DFT code. DD-RSH-CAM's share of exact exchange falls from 100% at short range to 13% at long range, which is the inverse of the crystal's electronic permittivity, and is half way between at 0.4 Å.", "At each structure's end our DFT code searched for a lower electronic state, with the net spin free. The atoms were held in that search, so it can miss a state that is lower only once they have moved. At a charge of −4 the state that counts is that search's, with two unpaired electrons, and lies 0.11 eV below the state with no net spin from which the search began, which is part of its gain on relaxing.", "With r²SCAN+rVV10, VASP also relaxed the states that are stable or nearly so in a larger supercell, of 128 atoms whose images lie 17.2 Å apart, and corrected them likewise. That changed their energies by +0.02 eV at +2, +0.09 eV at +1, +0.07 eV at 0, −0.04 eV at −1 and −0.08 eV at −2. DD-RSH-CAM wasn't run in that cell, and its energies at those charges are given the same changes. A still larger cell might move a level by up to as much again, either way. Any other charge takes the change of the nearest one that was repeated.", "As the Fermi level rises through the gap, the defect's charge goes from +2 to +1, then 0, then −1. (+2/+1) lies 0.60 eV above the valence-band top and 2.21 eV below the conduction-band bottom. (+1/0) lies 1.31 eV above the valence-band top and 1.50 eV below the conduction-band bottom. (0/−1) lies 2.01 eV above the valence-band top and 0.80 eV below the conduction-band bottom.", "Counting from the valence-band top, the study from r²SCAN+rVV10's energies, in HSE06's gap of 2.3 eV, has (+2/+1) at 0.63 eV; (+1/0) at 1.24 eV; (0/−1) at 1.83 eV. That puts (+2/+1) 1.69 eV, (+1/0) 1.09 eV and (0/−1) 0.50 eV below HSE06's conduction-band bottom.", "At a charge of +2, with two unpaired electrons and 84% of the atoms' spin on one W, it has 4 Te at 2.63 Å, where Zn had 4 Te at 2.63 Å. At a charge of +1, with three unpaired electrons and 80% of the atoms' spin on one W, it has 4 Te at 2.66 Å, where Zn had 4 Te at 2.63 Å. At a charge of 0, with four unpaired electrons and 76% of the atoms' spin on one W, it has 4 Te at 2.70 Å, where Zn had 4 Te at 2.63 Å. At a charge of −1, with five unpaired electrons and 72% of the atoms' spin on one W, it has 4 Te at 2.72 Å, where Zn had 4 Te at 2.63 Å.", "At a charge of −2 it can rearrange, but the best such structure that was found misses being stable by 0.01 eV where it comes nearest: it has 3 Zn at 2.65 to 2.70 Å and 6 Te at 2.89 to 2.97 Å, where Zn had 4 Te at 2.63 Å (of which 1 Te is now 5.10 Å away), and lies 2.6 Å off the site.", "The defect's own relaxation in DD-RSH-CAM gained 0.03 eV at +4, 0.03 eV at +3, 0.02 eV at +2, 0.01 eV at +1, 0.01 eV at 0, 0.00 eV at −1, 0.05 eV at −2, 0.05 eV at −3 and 0.16 eV at −4.", "At a charge of +1 the defect can capture an electron from the conduction-band bottom, which frees 1.50 eV. Of that relaxation, 0.05 eV is the correction for the cell's size, mostly for the ions' polarisation beyond it. The motion and its forces are only those within the cell. By the forces that set off that motion, the phonons' mean energy is 19 meV, and so the Huang–Rhys factor is 12. That makes the band 0.15 eV wide at half its height in the cold, and 0.26 eV at 300 K. The two states' parabolas cross 1.9 eV up, which is the classical barrier to capture without light. Any error in DD-RSH-CAM's gap passes into these energies. Stiff modes rule the phonons' mean energy, so the Huang–Rhys factor is a lower bound. This isn't the light of a transition within W's own d or f shells, which wasn't calculated. This hybrid's light, as it's calculated here, wasn't checked against measurement.", "Where W has a partly filled d or f shell, its levels are less sure, since its starting structures and spins come from semilocal functionals, and a hybrid too can misplace such a shell."]}, "run_times": ["HSE06 single point, with a search for lower states, in our DFT code (54 atoms): 16 s on one H200.", "HSE06 relaxation, with a search for lower states, in our DFT code (54 atoms): 15 s on one H200.", "HSE06 band edges of the host in our DFT code (2 atoms): 9 s on 16 vCPUs (AMD EPYC).", "HSE06 relaxation, with a search for lower states, in our DFT code, 17 runs (54 atoms): 300 to 2,965 s each on 8 vCPUs (AMD EPYC, Intel Xeon).", "DD-RSH-CAM single point, with a search for lower states, in our DFT code (54 atoms): 28 s on one H100.", "DD-RSH-CAM relaxation, with a search for lower states, in our DFT code (54 atoms): 15 s on one H200.", "DD-RSH-CAM band edges of the host in our DFT code (2 atoms): 7 s on 16 vCPUs (AMD EPYC).", "DD-RSH-CAM relaxation, with a search for lower states, in our DFT code, 17 runs (54 atoms): 684 to 10,605 s each on 8 vCPUs (AMD EPYC, Intel Xeon).", "HSE06 single point, with a search for lower states, in our DFT code (54 atoms): 417 s on 8 vCPUs (AMD EPYC).", "DD-RSH-CAM single point, with a search for lower states, in our DFT code (54 atoms): 852 s on 8 vCPUs (Intel Xeon).", "HSE06 single point of a reference in our DFT code, 2 runs (1 to 2 atoms): 14 to 24 s each on 8 vCPUs (AMD EPYC).", "r²SCAN+rVV10 single point, with a search for lower states, in our DFT code, 5 runs (54 atoms): 56 to 450 s each on 8 vCPUs (AMD EPYC, Intel Xeon).", "r²SCAN+rVV10 single point of a reference in our DFT code, 2 runs (1 to 2 atoms): 4 to 6 s each on 8 vCPUs (AMD EPYC)."]}